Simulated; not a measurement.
{"formula": "ZrTiBi", "space_group": "Cmcm", "property": "plasma frequency and Fermi velocity", "method": {"name": "r²SCAN", "program": "The DFT code and BoltzTraP2 26.3.1", "known_error": "In our tests on 28 metals, its plasma frequencies missed the measured ones by 13% in the median and were mostly too high, most of all in the magnets Fe and FeSn, at 1.7 and 2.6 times the measured."}, "notes": ["BoltzTraP2 interpolated the bands from 268 irreducible k-points. The sums over the Fermi surface are at 300 K, without spin–orbit coupling. The plasma frequency is Drude's, unscreened. All electrons are taken to have one mean free path λ, which isn't calculated. Correlations that make electrons heavier are left out.", "These are the figures of the magnetic order that is given, and can change much with that order.", "The remaining notes are on the crystal's structure and ground state.", "r²SCAN can give a metal moments that are too large, or that the real one lacks, and can choose the wrong order."], "caution": "The crystal's structure or ground state is in some doubt; see the notes after the results.", "structure": {"cell": {"a": 3.819, "b": 14.129, "c": 4.785}, "sites": [["Zr", "4c", 0, 0.076, 0.25], ["Ti", "4c", 0, 0.7411, 0.25], ["Bi", "4c", 0, 0.3966, 0.25]], "relaxed_in": "r²SCAN", "starting_structure": "a calculated one from the Alexandria database"}, "values": {"plasma_frequency_eV": 2.38, "rms_fermi_velocity_1e5_m_per_s": 3.12, "resistivity_times_mean_free_path_1e-16_ohm_m2": 30.1, "lowest_plasma_frequency_eV": 1.93, "highest_plasma_frequency_eV": 2.9, "resistivity_times_mean_free_path_along_best_axis_1e-16_ohm_m2": 22.2, "resistivity_times_mean_free_path_along_worst_axis_1e-16_ohm_m2": 39.0, "spin_polarisation_of_current_percent": 16}, "ground_state": {"method": "r²SCAN", "program": "dft", "energy_above_hull_meV_per_atom": 113, "magnetic_order": "ferromagnetic"}, "notes_on_the_results": {"notes": ["The plasma frequency is 2.90 eV along b, 2.20 along a and 1.93 along c, with a root mean square of 2.38.", "The resistivity times λ is 22.2 × 10⁻¹⁶ Ω m² along b, 34.5 along a and 39.0 along c, with a harmonic mean of 30.1.", "The mean plasma frequency is 1.81 eV for the majority spin and 1.54 eV for the minority spin, which add in squares. In these sums the two spins have 0.24 and 0.24 states per eV and atom, with root-mean-square velocities of 3.36 and 2.85 × 10⁵ m/s. With one relaxation time, the current's spin polarisation is 16%, in favour of the majority spin.", "The remaining notes are on the crystal's structure and ground state.", "Another structure of this formula, one built by analogy with a form of ZrTiAs, in space group I4/mmm, lies 103 meV per atom below the crystal."]}, "run_times": {"this_property": ["r²SCAN single point with band energies, 3 runs (6 atoms, 960 k-points, spin-polarised): from 11 s (bands at 116 k-points) to 26 s (bands at 320 k-points) on 16 vCPUs (AMD EPYC), summing to 54 s.", "BoltzTraP2, band interpolation and Boltzmann transport, 2 runs (6 atoms, 12 bands): 5 s (116 irreducible k-points) and 5 s (268 irreducible k-points) on 4 vCPUs (AMD EPYC).", "Together these used 15 vCPU-minutes."]}}